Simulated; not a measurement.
{"formula": "TiNi2Pd", "space_group": "P4/mmm", "property": "optical response and colour of a metal", "method": {"name": "r²SCAN", "program": "dft", "known_error": "In our tests on 21 metals, its reflectance near 633 nm missed the measured one by 4 percentage points in the median, but by 19 to 28 in copper, TiN and AuAl₂, and in an earlier test by 38 in VN."}, "notes": ["The spectrum is that of independent particles, without local fields or spin–orbit coupling. The free electrons' damping isn't calculated, but taken as 0.1 eV. The transitions between bands are smeared by 0.1 eV, and their lifetimes, which would smooth peaks and dips, are left out.", "A reflectance is a flat surface's at normal incidence, and the colour is that of its mirror reflection in daylight. They and ε are means over polarisations. The film is free-standing and has that mean ε, and the sunlight is AM1.5G. The sphere is far smaller than the wavelength, and a value for a range is a mean over photon energy. The dip is the lowest clear local minimum from 390 to 750 nm, and its place is only rough.", "The lowest plasmon is taken as the first energy at which ε₁ rises through zero with an ε₂ under 2, or under 5 if that zero is sharp. The strongest peak of energy loss can lie far higher. Over 8 eV ε₁ often grazes zero, so the plasmon can be many eV wide, and another zero could have counted. Its energy hasn't been tested against measurement."], "structure": {"cell": {"a": 3.707, "c": 3.656}, "sites": [["Ti", "1a", 0, 0, 0], ["Ni", "2e", 0, 0.5, 0.5], ["Pd", "1c", 0.5, 0.5, 0]], "relaxed_in": "r²SCAN", "starting_structure": "a calculated one from the Alexandria database"}, "values": {"unscreened_plasma_energy_of_free_electrons_eV": 2.58, "least_unscreened_plasma_energy_over_polarisations_eV": 2.46, "polarisation_of_plasmon_and_onset": "none, as they are those of the mean ε", "lowest_plasmon_eV": 11.06, "interband_onset_eV": null, "reflectance_percent": {"450 nm": 67, "550 nm": 66, "633 nm": 66, "650 nm": 68}, "permittivity_at_633_nm": {"ε1": -0.68, "ε2": 45}, "dip_in_reflectance": {"wavelength_nm": 600, "reflectance_percent": 64}, "interband_ε2": {"0.5 eV": 0.76, "0.75 eV": 8.0, "1 eV": 27, "1.25 eV": 48, "1.5 eV": 49, "2 eV": 43, "3 eV": 26, "5 eV": 7.8}, "plasmonic_quality_−ε1/ε2_at_633_nm": 0.01, "colour_CIELAB": {"L*": 85, "a*": -1, "b*": -1, "C*": 2}, "sunlight_absorbed_by_an_opaque_piece_percent": 35, "daylight_through_a_10_nm_film_percent": 8, "width_of_hyperbolic_range_eV": 0.0, "absorption_of_a_small_sphere_in_water_um2_per_um3": {"400 to 700 nm": 7.0, "700 to 1350 nm": 1.5}, "mean_interband_ε2_from_800_to_2500_nm": 28}, "ground_state": {"method": "r²SCAN", "program": "dft", "energy_above_hull_meV_per_atom": 55, "magnetic_order": "none"}, "notes_on_the_results": {"notes": ["The free electrons' plasma energy is 2.58 eV (2.6 across c and 2.5 along c). The mean ε₁ first rises through zero at 0.38 eV, but with an ε₂ of 12 that is too damped to count as a plasmon. The lowest zero that is sharp, or has little loss, is the plasmon at 11.06 eV.", "Up to 8 eV, the mean ε₂ of the transitions between bands has a local peak of 69 at 1.7 eV. It is already over 1 at 0.3 eV, the lowest energy that is looked at, so no onset is given. But it falls under 1 higher up. Counting only energies below 5 eV, it stays there longest from 0.34 eV, and that stretch ends at 0.53 eV. A clear window, in which it stays under 1 just above the plasmon, is looked for only where the plasmon lies under 5 eV.", "At 633 nm, by axis, ε is 0.33 + 45i across c and −2.7 + 46i along c.", "The absorption of a small sphere of it in water has no strong, clear peak between 0.5 and 5 eV, but rises to 69 μm² per μm³ by 5 eV. The sphere's plasmon needs ε₁ near −3.5 and a small ε₂.", "From 2.20 eV to 2.27 eV, ε₁ is negative for one polarisation and positive for another. But to count as hyperbolic it has to be larger in size than ε₂ in both, and no such range is 0.05 eV wide. Within that stretch it comes nearest at 2.26 eV, where ε is −1.2 + 42i across c and 3.2 + 56i along c."]}, "run_times": {"this_property": ["r²SCAN single point with independent-particle optics (4 atoms, 1,134 k-points, 567-point k-mesh for the optics, 72 bands, k·p interpolation between the k-points): 36 s on 4 vCPUs (AMD EPYC)."]}}